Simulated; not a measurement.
{"series": "on α-cristobalite SiO₂(101) with 4.9 single silanols per nm²: MCl₄ binds at O–H and loses Cl as HCl, helped by one NMe₃ from the gas, which leaves bound to the hydrogen halide", "what_changes": "the central atom M", "about": "These values are gathered from the members' own records, and the series may have further members that aren't given here. A pair of members is compared in the methods that have both. The methods disagree on it if two put it in opposite orders, each by more than any stated margin, and it's otherwise too close to tell if one is within that margin. Signs are counted likewise. A percentage is null where the mean size is within the margin. Agreement between methods doesn't show that they're right.", "quantities": [{"quantity": "the barrier from the lowest earlier minimum on the surface to the saddle, in eV", "methods_and_checks": ["Plane-wave PAW DFT on slabs in VASP 6.6.1, with no zero-point terms. A learned potential proposed the structures, r²SCAN+rVV10 converged them, and any other method is a single point on those. This sort of step missed our check against measurements. Against 4 measured apparent activation energies, of silanes with silica's OH and of water with Al–CH₃, with zero-point terms added, r²SCAN+rVV10 was off by 0.27 eV on average (31% of their mean size), and too low in 2. On the same structures the error was 0.26 eV (30%) in HSE06-D3(BJ), 0.28 eV (33%) in rev-vdW-DF2, 0.48 eV (56%) in RPBE. Of 5 differences over 0.3 eV between those cases, r²SCAN+rVV10 had the right sign in 3, and was off by 0.45 eV (55%) on average. One reference was measured in supercritical CO₂, and one is our slope through two measured rates. No barrier of a metal precursor, or on a nitride, was checked. As a rough test of energies, one molecule's ligand exchanges in r²SCAN+rVV10 released this share of a whole cycle's measured heat, which includes the film's condensation: 72% for Al₂O₃. These checks, and any counts of repeated searches, are from calculations in our DFT code, another code. On our DFT code's structures for 81 cases, VASP's barriers and energies differed from that code's by a mean 0.016 eV in r²SCAN+rVV10 (1.4% of their mean size), by 0.009 eV or less in HSE06-D3(BJ) and RPBE (under 1%), and by 0.031 eV in rev-vdW-DF2 (3%). In the 38 quickest of 64 cases that were repeated whole, r²SCAN+rVV10's values differed by a median 0.013 eV (1%). But three of those searches ended with another path or site, and had values up to fourfold, or 1.5 eV, apart. RPBE has no dispersion term, so can put a state that dispersion binds, as it does a large adsorbed molecule, far too high. The methods' agreement is therefore also counted without it. A value “on a cluster” is a hybrid's on the slab, corrected to the named method on a cluster that is cut from it, and so isn't independent of that hybrid's."], "members": [{"member": "Ge", "r²SCAN+rVV10": 0.6, "HSE06-D3(BJ)": 0.62, "rev-vdW-DF2": 0.6, "RPBE": 1.0, "ωB97M-V on a cluster": 0.55}, {"member": "Si", "note": "Its own record lists a doubt.", "r²SCAN+rVV10": 0.74, "CCSD(T) on a cluster": 0.81, "HSE06-D3(BJ)": 0.78, "rev-vdW-DF2": 0.74, "RPBE": 1.3, "ωB97M-V on a cluster": 0.76}], "agreement": {"margin": 0.03, "all methods but RPBE and ωB97M-V on a cluster and CCSD(T) on a cluster": {"on_each_member's_sign": {"agree": 2, "disagree": 0}, "on_each_pair's_order": {"agree": 1, "disagree": 0}}, "all methods": {"on_each_member's_sign": {"agree": 2, "disagree": 0}, "on_each_pair's_order": {"agree": 1, "disagree": 0}}, "HSE06-D3(BJ) against r²SCAN+rVV10": {"on_each_member's_sign": {"agree": 2, "disagree": 0}, "on_each_pair's_order": {"agree": 1, "disagree": 0}, "mean_difference": 0.03, "mean_absolute_difference_as_percent_of_the_mean_size": 4.5, "mean_absolute_difference_in_changes_between_members_as_percent_of_their_mean_size": 14.3}, "rev-vdW-DF2 against r²SCAN+rVV10": {"on_each_member's_sign": {"agree": 2, "disagree": 0}, "on_each_pair's_order": {"agree": 1, "disagree": 0}, "mean_difference": 0.0, "mean_absolute_difference_as_percent_of_the_mean_size": 0.0, "mean_absolute_difference_in_changes_between_members_as_percent_of_their_mean_size": 0.0}, "RPBE against r²SCAN+rVV10": {"on_each_member's_sign": {"agree": 2, "disagree": 0}, "on_each_pair's_order": {"agree": 1, "disagree": 0}, "mean_difference": 0.48, "mean_absolute_difference_as_percent_of_the_mean_size": 71.6, "mean_absolute_difference_in_changes_between_members_as_percent_of_their_mean_size": 114.3}, "ωB97M-V on a cluster against r²SCAN+rVV10": {"on_each_member's_sign": {"agree": 2, "disagree": 0}, "on_each_pair's_order": {"agree": 1, "disagree": 0}, "mean_difference": -0.015, "mean_absolute_difference_as_percent_of_the_mean_size": 5.2, "mean_absolute_difference_in_changes_between_members_as_percent_of_their_mean_size": 50.0}}}, {"quantity": "the largest rise on the whole way from the reactants to the products, any desorption included, in eV", "methods_and_checks": ["Plane-wave PAW DFT on slabs in VASP 6.6.1, with no zero-point terms. A learned potential proposed the structures, r²SCAN+rVV10 converged them, and any other method is a single point on those. This sort of step missed our check against measurements. Against 4 measured apparent activation energies, of silanes with silica's OH and of water with Al–CH₃, with zero-point terms added, r²SCAN+rVV10 was off by 0.27 eV on average (31% of their mean size), and too low in 2. On the same structures the error was 0.26 eV (30%) in HSE06-D3(BJ), 0.28 eV (33%) in rev-vdW-DF2, 0.48 eV (56%) in RPBE. Of 5 differences over 0.3 eV between those cases, r²SCAN+rVV10 had the right sign in 3, and was off by 0.45 eV (55%) on average. One reference was measured in supercritical CO₂, and one is our slope through two measured rates. No barrier of a metal precursor, or on a nitride, was checked. As a rough test of energies, one molecule's ligand exchanges in r²SCAN+rVV10 released this share of a whole cycle's measured heat, which includes the film's condensation: 72% for Al₂O₃. These checks, and any counts of repeated searches, are from calculations in our DFT code, another code. On our DFT code's structures for 81 cases, VASP's barriers and energies differed from that code's by a mean 0.016 eV in r²SCAN+rVV10 (1.4% of their mean size), by 0.009 eV or less in HSE06-D3(BJ) and RPBE (under 1%), and by 0.031 eV in rev-vdW-DF2 (3%). In the 38 quickest of 64 cases that were repeated whole, r²SCAN+rVV10's values differed by a median 0.013 eV (1%). But three of those searches ended with another path or site, and had values up to fourfold, or 1.5 eV, apart. RPBE has no dispersion term, so can put a state that dispersion binds, as it does a large adsorbed molecule, far too high. The methods' agreement is therefore also counted without it. A value “on a cluster” is a hybrid's on the slab, corrected to the named method on a cluster that is cut from it, and so isn't independent of that hybrid's."], "members": [{"member": "Ge", "r²SCAN+rVV10": 1.3, "HSE06-D3(BJ)": 1.34, "rev-vdW-DF2": 1.25, "RPBE": 1.0, "ωB97M-V on a cluster": 1.43}, {"member": "Si", "note": "Its own record lists a doubt.", "r²SCAN+rVV10": 1.4, "CCSD(T) on a cluster": 1.51, "HSE06-D3(BJ)": 1.46, "rev-vdW-DF2": 1.33, "RPBE": 1.3, "ωB97M-V on a cluster": 1.53}], "agreement": {"margin": 0.03, "all methods but RPBE and ωB97M-V on a cluster and CCSD(T) on a cluster": {"on_each_member's_sign": {"agree": 2, "disagree": 0}, "on_each_pair's_order": {"agree": 1, "disagree": 0}}, "all methods": {"on_each_member's_sign": {"agree": 2, "disagree": 0}, "on_each_pair's_order": {"agree": 1, "disagree": 0}}, "HSE06-D3(BJ) against r²SCAN+rVV10": {"on_each_member's_sign": {"agree": 2, "disagree": 0}, "on_each_pair's_order": {"agree": 1, "disagree": 0}, "mean_difference": 0.05, "mean_absolute_difference_as_percent_of_the_mean_size": 3.7, "mean_absolute_difference_in_changes_between_members_as_percent_of_their_mean_size": 20.0}, "rev-vdW-DF2 against r²SCAN+rVV10": {"on_each_member's_sign": {"agree": 2, "disagree": 0}, "on_each_pair's_order": {"agree": 1, "disagree": 0}, "mean_difference": -0.06, "mean_absolute_difference_as_percent_of_the_mean_size": 4.4, "mean_absolute_difference_in_changes_between_members_as_percent_of_their_mean_size": 20.0}, "RPBE against r²SCAN+rVV10": {"on_each_member's_sign": {"agree": 2, "disagree": 0}, "on_each_pair's_order": {"agree": 1, "disagree": 0}, "mean_difference": -0.2, "mean_absolute_difference_as_percent_of_the_mean_size": 14.8, "mean_absolute_difference_in_changes_between_members_as_percent_of_their_mean_size": 200.0}, "ωB97M-V on a cluster against r²SCAN+rVV10": {"on_each_member's_sign": {"agree": 2, "disagree": 0}, "on_each_pair's_order": {"agree": 1, "disagree": 0}, "mean_difference": 0.13, "mean_absolute_difference_as_percent_of_the_mean_size": 9.6, "mean_absolute_difference_in_changes_between_members_as_percent_of_their_mean_size": 0.0}}}, {"quantity": "the saddle's energy from the gas, in eV", "methods_and_checks": ["Plane-wave PAW DFT on slabs in VASP 6.6.1, with no zero-point terms. A learned potential proposed the structures, r²SCAN+rVV10 converged them, and any other method is a single point on those. This sort of step missed our check against measurements. Against 4 measured apparent activation energies, of silanes with silica's OH and of water with Al–CH₃, with zero-point terms added, r²SCAN+rVV10 was off by 0.27 eV on average (31% of their mean size), and too low in 2. On the same structures the error was 0.26 eV (30%) in HSE06-D3(BJ), 0.28 eV (33%) in rev-vdW-DF2, 0.48 eV (56%) in RPBE. Of 5 differences over 0.3 eV between those cases, r²SCAN+rVV10 had the right sign in 3, and was off by 0.45 eV (55%) on average. One reference was measured in supercritical CO₂, and one is our slope through two measured rates. No barrier of a metal precursor, or on a nitride, was checked. As a rough test of energies, one molecule's ligand exchanges in r²SCAN+rVV10 released this share of a whole cycle's measured heat, which includes the film's condensation: 72% for Al₂O₃. These checks, and any counts of repeated searches, are from calculations in our DFT code, another code. On our DFT code's structures for 81 cases, VASP's barriers and energies differed from that code's by a mean 0.016 eV in r²SCAN+rVV10 (1.4% of their mean size), by 0.009 eV or less in HSE06-D3(BJ) and RPBE (under 1%), and by 0.031 eV in rev-vdW-DF2 (3%). In the 38 quickest of 64 cases that were repeated whole, r²SCAN+rVV10's values differed by a median 0.013 eV (1%). But three of those searches ended with another path or site, and had values up to fourfold, or 1.5 eV, apart. RPBE has no dispersion term, so can put a state that dispersion binds, as it does a large adsorbed molecule, far too high. The methods' agreement is therefore also counted without it. A value “on a cluster” is a hybrid's on the slab, corrected to the named method on a cluster that is cut from it, and so isn't independent of that hybrid's."], "members": [{"member": "Ge", "r²SCAN+rVV10": -0.82, "HSE06-D3(BJ)": -0.84, "rev-vdW-DF2": -0.75, "RPBE": 0.99, "ωB97M-V on a cluster": -0.82}, {"member": "Si", "note": "Its own record lists a doubt.", "r²SCAN+rVV10": -0.6, "CCSD(T) on a cluster": -0.58, "HSE06-D3(BJ)": -0.64, "rev-vdW-DF2": -0.57, "RPBE": 1.24, "ωB97M-V on a cluster": -0.64}], "agreement": {"margin": 0.03, "all methods but RPBE and ωB97M-V on a cluster and CCSD(T) on a cluster": {"on_each_member's_sign": {"agree": 2, "disagree": 0}, "on_each_pair's_order": {"agree": 1, "disagree": 0}}, "all methods": {"on_each_member's_sign": {"agree": 0, "disagree": 2}, "on_each_pair's_order": {"agree": 1, "disagree": 0}}, "HSE06-D3(BJ) against r²SCAN+rVV10": {"on_each_member's_sign": {"agree": 2, "disagree": 0}, "on_each_pair's_order": {"agree": 1, "disagree": 0}, "mean_difference": -0.03, "mean_absolute_difference_as_percent_of_the_mean_size": 4.2, "mean_absolute_difference_in_changes_between_members_as_percent_of_their_mean_size": 9.1}, "rev-vdW-DF2 against r²SCAN+rVV10": {"on_each_member's_sign": {"agree": 2, "disagree": 0}, "on_each_pair's_order": {"agree": 1, "disagree": 0}, "mean_difference": 0.05, "mean_absolute_difference_as_percent_of_the_mean_size": 7.0, "mean_absolute_difference_in_changes_between_members_as_percent_of_their_mean_size": 18.2}, "RPBE against r²SCAN+rVV10": {"on_each_member's_sign": {"agree": 0, "disagree": 2}, "on_each_pair's_order": {"agree": 1, "disagree": 0}, "mean_difference": 1.82, "mean_absolute_difference_as_percent_of_the_mean_size": 257.0, "mean_absolute_difference_in_changes_between_members_as_percent_of_their_mean_size": 13.6}, "ωB97M-V on a cluster against r²SCAN+rVV10": {"on_each_member's_sign": {"agree": 2, "disagree": 0}, "on_each_pair's_order": {"agree": 1, "disagree": 0}, "mean_difference": -0.02, "mean_absolute_difference_as_percent_of_the_mean_size": 2.8, "mean_absolute_difference_in_changes_between_members_as_percent_of_their_mean_size": 18.2}}}, {"quantity": "the adsorption energy, in eV", "methods_and_checks": ["Plane-wave PAW DFT on slabs in VASP 6.6.1, with no zero-point terms. A learned potential proposed the structures, r²SCAN+rVV10 converged them, and any other method is a single point on those. This sort of step missed our check against measurements. Against 4 measured apparent activation energies, of silanes with silica's OH and of water with Al–CH₃, with zero-point terms added, r²SCAN+rVV10 was off by 0.27 eV on average (31% of their mean size), and too low in 2. On the same structures the error was 0.26 eV (30%) in HSE06-D3(BJ), 0.28 eV (33%) in rev-vdW-DF2, 0.48 eV (56%) in RPBE. Of 5 differences over 0.3 eV between those cases, r²SCAN+rVV10 had the right sign in 3, and was off by 0.45 eV (55%) on average. One reference was measured in supercritical CO₂, and one is our slope through two measured rates. No barrier of a metal precursor, or on a nitride, was checked. As a rough test of energies, one molecule's ligand exchanges in r²SCAN+rVV10 released this share of a whole cycle's measured heat, which includes the film's condensation: 72% for Al₂O₃. These checks, and any counts of repeated searches, are from calculations in our DFT code, another code. On our DFT code's structures for 81 cases, VASP's barriers and energies differed from that code's by a mean 0.016 eV in r²SCAN+rVV10 (1.4% of their mean size), by 0.009 eV or less in HSE06-D3(BJ) and RPBE (under 1%), and by 0.031 eV in rev-vdW-DF2 (3%). In the 38 quickest of 64 cases that were repeated whole, r²SCAN+rVV10's values differed by a median 0.013 eV (1%). But three of those searches ended with another path or site, and had values up to fourfold, or 1.5 eV, apart. RPBE has no dispersion term, so can put a state that dispersion binds, as it does a large adsorbed molecule, far too high. The methods' agreement is therefore also counted without it. A value “on a cluster” is a hybrid's on the slab, corrected to the named method on a cluster that is cut from it, and so isn't independent of that hybrid's."], "members": [{"member": "Ge", "r²SCAN+rVV10": -1.42, "HSE06-D3(BJ)": -1.46, "rev-vdW-DF2": -1.35, "RPBE": -0.01, "ωB97M-V on a cluster": -1.36}, {"member": "Si", "note": "Its own record lists a doubt.", "r²SCAN+rVV10": -1.34, "CCSD(T) on a cluster": -1.39, "HSE06-D3(BJ)": -1.42, "rev-vdW-DF2": -1.31, "RPBE": -0.06, "ωB97M-V on a cluster": -1.4}], "agreement": {"margin": 0.03, "all methods but RPBE and ωB97M-V on a cluster and CCSD(T) on a cluster": {"on_each_member's_sign": {"agree": 2, "disagree": 0}, "on_each_pair's_order": {"agree": 1, "disagree": 0}}, "all methods": {"on_each_member's_sign": {"agree": 1, "disagree": 0, "too_close_to_tell": 1}, "on_each_pair's_order": {"agree": 0, "disagree": 1}}, "HSE06-D3(BJ) against r²SCAN+rVV10": {"on_each_member's_sign": {"agree": 2, "disagree": 0}, "on_each_pair's_order": {"agree": 1, "disagree": 0}, "mean_difference": -0.06, "mean_absolute_difference_as_percent_of_the_mean_size": 4.3, "mean_absolute_difference_in_changes_between_members_as_percent_of_their_mean_size": 50.0}, "rev-vdW-DF2 against r²SCAN+rVV10": {"on_each_member's_sign": {"agree": 2, "disagree": 0}, "on_each_pair's_order": {"agree": 1, "disagree": 0}, "mean_difference": 0.05, "mean_absolute_difference_as_percent_of_the_mean_size": 3.6, "mean_absolute_difference_in_changes_between_members_as_percent_of_their_mean_size": 50.0}, "RPBE against r²SCAN+rVV10": {"on_each_member's_sign": {"agree": 1, "disagree": 0, "too_close_to_tell": 1}, "on_each_pair's_order": {"agree": 0, "disagree": 1}, "mean_difference": 1.34, "mean_absolute_difference_as_percent_of_the_mean_size": 97.5, "mean_absolute_difference_in_changes_between_members_as_percent_of_their_mean_size": 162.5}, "ωB97M-V on a cluster against r²SCAN+rVV10": {"on_each_member's_sign": {"agree": 2, "disagree": 0}, "on_each_pair's_order": {"agree": 0, "disagree": 1}, "mean_difference": 0.0, "mean_absolute_difference_as_percent_of_the_mean_size": 4.3, "mean_absolute_difference_in_changes_between_members_as_percent_of_their_mean_size": 150.0}}}, {"quantity": "the reaction energy, in eV", "methods_and_checks": ["Plane-wave PAW DFT on slabs in VASP 6.6.1, with no zero-point terms. A learned potential proposed the structures, r²SCAN+rVV10 converged them, and any other method is a single point on those. This sort of step missed our check against measurements. Against 4 measured apparent activation energies, of silanes with silica's OH and of water with Al–CH₃, with zero-point terms added, r²SCAN+rVV10 was off by 0.27 eV on average (31% of their mean size), and too low in 2. On the same structures the error was 0.26 eV (30%) in HSE06-D3(BJ), 0.28 eV (33%) in rev-vdW-DF2, 0.48 eV (56%) in RPBE. Of 5 differences over 0.3 eV between those cases, r²SCAN+rVV10 had the right sign in 3, and was off by 0.45 eV (55%) on average. One reference was measured in supercritical CO₂, and one is our slope through two measured rates. No barrier of a metal precursor, or on a nitride, was checked. As a rough test of energies, one molecule's ligand exchanges in r²SCAN+rVV10 released this share of a whole cycle's measured heat, which includes the film's condensation: 72% for Al₂O₃. These checks, and any counts of repeated searches, are from calculations in our DFT code, another code. On our DFT code's structures for 81 cases, VASP's barriers and energies differed from that code's by a mean 0.016 eV in r²SCAN+rVV10 (1.4% of their mean size), by 0.009 eV or less in HSE06-D3(BJ) and RPBE (under 1%), and by 0.031 eV in rev-vdW-DF2 (3%). In the 38 quickest of 64 cases that were repeated whole, r²SCAN+rVV10's values differed by a median 0.013 eV (1%). But three of those searches ended with another path or site, and had values up to fourfold, or 1.5 eV, apart. RPBE has no dispersion term, so can put a state that dispersion binds, as it does a large adsorbed molecule, far too high. The methods' agreement is therefore also counted without it. A value “on a cluster” is a hybrid's on the slab, corrected to the named method on a cluster that is cut from it, and so isn't independent of that hybrid's."], "members": [{"member": "Ge", "r²SCAN+rVV10": -0.78, "HSE06-D3(BJ)": -0.82, "rev-vdW-DF2": -0.67, "RPBE": -0.02}, {"member": "Si", "note": "Its own record lists a doubt.", "r²SCAN+rVV10": -1.32, "HSE06-D3(BJ)": -1.34, "rev-vdW-DF2": -1.19, "RPBE": -0.54}], "agreement": {"margin": 0.03, "all methods but RPBE": {"on_each_member's_sign": {"agree": 2, "disagree": 0}, "on_each_pair's_order": {"agree": 1, "disagree": 0}}, "all methods": {"on_each_member's_sign": {"agree": 1, "disagree": 0, "too_close_to_tell": 1}, "on_each_pair's_order": {"agree": 1, "disagree": 0}}, "HSE06-D3(BJ) against r²SCAN+rVV10": {"on_each_member's_sign": {"agree": 2, "disagree": 0}, "on_each_pair's_order": {"agree": 1, "disagree": 0}, "mean_difference": -0.03, "mean_absolute_difference_as_percent_of_the_mean_size": 2.9, "mean_absolute_difference_in_changes_between_members_as_percent_of_their_mean_size": 3.7}, "rev-vdW-DF2 against r²SCAN+rVV10": {"on_each_member's_sign": {"agree": 2, "disagree": 0}, "on_each_pair's_order": {"agree": 1, "disagree": 0}, "mean_difference": 0.12, "mean_absolute_difference_as_percent_of_the_mean_size": 11.4, "mean_absolute_difference_in_changes_between_members_as_percent_of_their_mean_size": 3.7}, "RPBE against r²SCAN+rVV10": {"on_each_member's_sign": {"agree": 1, "disagree": 0, "too_close_to_tell": 1}, "on_each_pair's_order": {"agree": 1, "disagree": 0}, "mean_difference": 0.77, "mean_absolute_difference_as_percent_of_the_mean_size": 73.3, "mean_absolute_difference_in_changes_between_members_as_percent_of_their_mean_size": 3.7}}}]}